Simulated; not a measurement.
{"formula": "BiFeSbO6", "space_group": "P-3", "property": "Mössbauer parameters", "of": {"nucleus": "121Sb"}, "method": {"name": "r²SCAN", "program": "dft", "known_error": "In our tests its isomer shifts missed 16 measured ones by 0.5 mm/s on average, and its quadrupole couplings missed 83 measured ones of various elements, three of them Sb's, by 10% in the median."}, "notes": ["The parameters are for atoms at rest. Velocities are for the γ ray of 37.13 keV. They are calculated without the U, on the structure and in the magnetic order that r²SCAN+U gave. The coupling is eQVzz, for the ground level's tabulated quadrupole moment Q of −543 mb (Stone, IAEA, INDC(NDS)-0833, 2021).", "The hyperfine field rests on the calculated magnetic order, leaves out its orbital and dipolar parts, and isn't given as a value. At Sb in Pd₂MnSb it was 15% too large (Phys. Rev. C 13, OSTI 7362589).", "The isomer shift is against InSb, from the density at the nucleus by a straight line that is fitted to the measured shifts of 16 sites. In our tests that line put InSb itself at +0.47 mm/s, and not at zero. How well it ranks similar crystals hasn't been tested.", "Spin–orbit coupling is left out, which can move the gradients at and beside Bi and Sb. In our tests it moved some heavy elements' by next to nothing, and Bi's in Bi₂Se₃ by over half.", "The gradients are those of the magnetic state, whose order, uneven filling of the orbitals or slight distortion can give a site a gradient or an asymmetry that the structure's symmetry forbids.", "The remaining notes are on the crystal's structure and ground state.", "In our tests on oxides, the gap in r²SCAN with a U missed measured ones by 0.5 eV on average, and was about as often too wide as too narrow.", "r²SCAN+U can choose the wrong magnetic order, or give one to a crystal that really has none."], "structure": {"cell": {"a": 5.235, "c": 9.468}, "sites": [["Bi", "1a", 0, 0, 0], ["Bi", "1b", 0, 0, 0.5], ["Fe", "2d", "1/3", "2/3", 0.2473], ["Sb", "2d", "1/3", "2/3", 0.7577], ["O", "6g", 0.0029, 0.3696, 0.6465], ["O", "6g", 0.0058, 0.6591, 0.8735]], "relaxed_in": "r²SCAN+U (U = 2.5 eV on Fe)", "starting_structure": "a calculated one from the Alexandria database"}, "values": {"sites": {"Sb": {"isomer_shift_mm_per_s": 7.82, "quadrupole_coupling_mm_per_s": -1.84, "Vzz_1e21_V_per_m2": 4.2, "asymmetry": 0, "Vzz_axis": "along c", "contact_hyperfine_field_T": null}}}, "ground_state": {"method": "r²SCAN+U", "program": "dft", "energy_above_hull_meV_per_atom": 55, "magnetic_order": "antiferromagnetic"}, "notes_on_the_results": {"notes": ["At Sb the calculation gives a contact hyperfine field of size 7.3 T.", "By Löwdin's projections, Sb's valence shell holds 1.00 s and 1.79 p electrons, of which the p orbital along the axis of Vzz holds 0.58 electrons, and the two across it 0.60 each on average. These counts move charge from anions to cations, so they compare only between sites with like neighbours, and to about 0.03 electron. In our tests an imbalance of under 0.2 electron followed the gradient poorly. In a few test crystals an s electron was worth about −19 mm/s of shift, and a p electron +1.", "The remaining notes are on the crystal's structure and ground state.", "The crystal's relaxation began in space group P-31c with 18 atoms in the primitive cell, and didn't keep that symmetry.", "Against the structure on which the magnetic orders were first compared, the lowest one's relaxation shifts atoms by up to 0.13 Å."]}, "run_times": {"this_property": ["r²SCAN single point, 2 runs (36 atoms, spin-polarised): 13 s (36 k-points) and 24 s (98 k-points) on 16 vCPUs (AMD EPYC).", "r²SCAN single point with electric field gradients (36 atoms, 98 k-points, spin-polarised): 75 s on 16 vCPUs (AMD EPYC).", "r²SCAN single point (36 atoms, 98 k-points, spin-polarised): 88 s on 16 vCPUs (AMD EPYC).", "Together these used 53 vCPU-minutes."]}}